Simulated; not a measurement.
{"material": "amorphous In₇₉Zn₂₁ oxide", "nominal_atomic_percent": {"In": 32.99, "O": 58.25, "Zn": 8.77}, "how_its_cells_were_made": "The learned potential PET-MAD-S 1.6 cooled 6 melts of about 102 atoms (starting temperature 3200 to 3900 K) at 71 to 85 K/ps, with its pressure corrected to DFT's, to 45% of their starting temperature, and then to 300 K in a few ps. VASP, in r²SCAN+rVV10 without spin, then relaxed each glass's atoms and volume at 0 K. Springs kept the hot anions from pairing. So fast a quench leaves more disorder than a real glass has, and the composition may really crystallise or unmix.", "cell": "Number 1 of 6. One cell's values scatter about the glass's.", "atoms_in_the_cell": {"In": 34, "O": 60, "Zn": 9}, "structure": {"method": "A learned potential's quench, last relaxed in r²SCAN+rVV10 by our DFT code.", "cubic_cell_side_angstrom": 11.009, "positions_angstrom": {"In": [[1.21, 10.24, 1.27], [5.14, 6.31, 10.86], [8.94, 9.88, 3.12], [7.26, 8.99, 0.36], [10.99, 1.74, 3.77], [6.43, 5.84, 8.12], [10.9, 10.34, 9.39], [8.82, 2.61, 8.64], [8.69, 8.05, 8.82], [4.71, 8.78, 7.89], [6.01, 2.78, 6.6], [5.91, 0.6, 1.69], [5.82, 3.1, 9.98], [2.94, 1.78, 1.79], [5.04, 0.06, 4.95], [0.63, 4.96, 5.47], [1.93, 10.58, 6.04], [7.07, 8.62, 5.57], [8.58, 5.71, 5.78], [9.34, 0.16, 6.35], [8.39, 5.07, 10.68], [2.04, 7.16, 10.53], [6.52, 0.22, 8.57], [5.45, 5.67, 4.92], [2.02, 5.05, 2.25], [10.07, 7.55, 0.91], [3.2, 1.04, 9.21], [4.63, 8.47, 2.67], [3.24, 5.17, 7.53], [5.49, 3.72, 2.06], [8.82, 1.6, 0.77], [0.74, 2.18, 7.58], [3.04, 2.93, 4.92], [7.96, 2.74, 3.86]], "O": [[4.33, 0.7, 3.0], [7.71, 1.46, 7.18], [7.09, 2.3, 1.98], [10.08, 0.98, 8.29], [3.62, 3.68, 2.98], [3.96, 7.87, 9.86], [9.03, 9.32, 5.17], [6.22, 1.88, 4.78], [1.2, 9.07, 10.44], [7.93, 10.82, 1.5], [7.35, 1.5, 10.09], [9.77, 6.39, 9.69], [1.86, 2.63, 9.41], [9.05, 0.84, 4.24], [8.99, 5.71, 1.57], [6.35, 4.59, 0.4], [9.44, 4.21, 4.62], [7.28, 6.85, 4.53], [3.4, 1.08, 5.74], [0.3, 0.95, 5.76], [6.96, 9.32, 9.26], [0.62, 6.02, 3.55], [2.14, 6.23, 6.19], [4.71, 2.24, 0.57], [4.43, 4.12, 5.96], [9.36, 9.03, 10.56], [9.76, 2.75, 2.38], [10.03, 9.34, 7.67], [1.13, 8.84, 5.08], [10.78, 9.1, 2.34], [10.75, 0.62, 0.16], [7.06, 6.77, 9.96], [1.67, 3.35, 1.01], [4.52, 10.48, 9.08], [4.91, 6.85, 7.04], [2.79, 0.28, 0.2], [6.02, 9.52, 3.92], [10.31, 3.77, 7.63], [3.31, 5.56, 0.59], [7.44, 4.14, 8.96], [1.19, 3.44, 4.03], [8.29, 8.19, 2.03], [1.75, 5.61, 9.08], [1.42, 0.7, 2.77], [5.37, 9.75, 0.96], [2.62, 8.7, 2.08], [3.62, 9.34, 6.15], [6.65, 4.59, 3.5], [4.65, 4.84, 9.11], [6.14, 10.1, 6.71], [5.07, 1.99, 8.34], [0.8, 6.45, 0.98], [1.92, 3.6, 6.66], [10.4, 6.37, 6.51], [9.6, 3.23, 10.57], [7.76, 7.26, 7.14], [5.84, 7.16, 1.59], [4.06, 6.91, 4.0], [6.9, 4.67, 6.39], [1.64, 0.15, 8.09]], "Zn": [[2.92, 7.71, 5.38], [10.89, 5.44, 8.43], [7.4, 6.45, 2.57], [2.5, 4.23, 10.35], [1.14, 7.96, 3.25], [10.09, 4.7, 2.78], [3.85, 9.65, 10.78], [10.62, 8.26, 6.11], [0.4, 2.45, 10.89]]}}, "density": {"method": "The volume that VASP's r²SCAN+rVV10 gave after the learned potential's quench.", "known_error": "It was 4% from the measured density (root mean square) in 45 oxide glasses and dense films.", "g_per_cm3": 6.79}, "thermal_conductivity": {"method": "Calculated by the harmonic theory of Allen and Feldman, in r²SCAN+rVV10 without spin, by our plane-wave PAW DFT code. That relaxed the cell's atoms again at its volume, to 0.003 eV/Å, and found its force constants by perturbation theory, at 500 eV and Γ. They were interpolated to 4×4×4 wavevectors, with the long-ranged forces of the Born charges. A mode's diffusivity sums its couplings to the others by the heat flux, and we gave that sum's delta function a Gaussian's standard deviation of 0.95 meV, which is four spacings of the lower half of the modes. The modes have Bose–Einstein statistics, and the structure is frozen at every temperature. Anharmonicity, the long free paths of sound waves, any electrons' heat and a film's interfaces are left out.", "known_error": "It usually reads low, and it failed its check on films. For about 55 bulk oxide glasses at room temperature, it gave a median 0.8 of the measured value, and 0.65 to 1.1 for eight in ten. About a quarter of those were measured as diffusivities, which we multiplied by our own heat capacities. For 19 oxide and nitride films the median was 0.8 too, but that range was 0.5 to 1.6, and it predicted the changes between one laboratory's films no better than assuming none. In–Zn and In–Ga–Zn oxides read 0.45 to 0.75, and no oxide of Hf or Zr could be checked. Other temperatures are nearly unchecked, and the cold values can be much lower still, as Si₃N₄'s was at 100 K.", "at_300_k_w_per_m_k": 0.866, "along_x_y_and_z_at_300_k_w_per_m_k": [0.855, 0.894, 0.848], "by_temperature_w_per_m_k": {"100 K": 0.497, "150 K": 0.648, "200 K": 0.751, "250 K": 0.819, "300 K": 0.866, "400 K": 0.921, "500 K": 0.95, "600 K": 0.967}}, "dielectric_response": {"method": "Perturbation theory in r²SCAN+rVV10 by our DFT code, on a shifted 2×2×2 mesh, with the ions' part from the harmonic modes at Γ. One soft mode can dominate that part in a cell.", "known_error": "These weren't themselves checked against measurements. In 356 oxide cells both constants were a median 2% above those of a method in VASP, whose static constant erred by about 25% against measured oxides. That one was 1.6 to 1.8 times too high for five of nine films with much La or Zr, and only 0.4 to 0.6 of the four highest measured constants, those of Nb₂O₅, SrTa₂O₆, LaLuO₃ and a bismuth borate.", "electronic_dielectric_constant": 4.6, "static_dielectric_constant": 16.5, "mean_born_charges_e": {"In": 3.25, "O": -2.17, "Zn": 2.18}}, "run_times": ["r²SCAN+rVV10 relaxation, perturbation theory with a field and Allen–Feldman sums in our DFT code (103 atoms): 854 s on 16 vCPUs (AMD EPYC)."]}